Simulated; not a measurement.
{"formula": "V5MnRu4", "space_group": "P4/mmm", "property": "magnetocrystalline anisotropy and orbital moments", "method": {"name": "r²SCAN with spin–orbit coupling, in the projected form, by second variation, summed by tetrahedra", "program": "dft", "known_error": "On 20 ferromagnetic metals in our tests, given their measured structures and orders, it had the measured easy direction for 16 and the anisotropy constant within a factor of two for 10, but another order can reverse its sign. r²SCAN has no unique form for spins that can tilt. On 60 random magnets with small cells, in the DFT code but with smearing, older PAW data and coarser k-meshes, the spin–orbit part in its multicollinear form, which we trust less, differed from the projected form's by a median of 21%, and had the other sign for 6. In the projected form, second variation came within 10% of self-consistent runs for 56 of the 58 of those that had both."}, "notes": ["The anisotropy is for 0 K, and includes the dipolar energy. We haven't tested the orbital moments against measurements.", "The remaining notes are on the crystal's structure and ground state.", "r²SCAN can give a metal moments that are too large, or that the real one lacks, and can choose the wrong order."], "values": {"anisotropy_constant_MJ_per_m3": -0.11, "anisotropy_energy_meV_per_magnetic_atom": -0.016, "easy_plane_at_right_angles_to": "c", "direction_is_clear_of_the_k_point_error": true, "field_that_turns_it_out_of_the_plane_T": 1.3, "spin_magnetisation_T": 0.23, "orbital_moments_μB": {"spins along c": {"V1": -0.003, "V2": -0.008, "V3": -0.012, "Mn": 0.012, "Ru1": 0.015, "Ru2": 0.022}, "spins along a": {"V1": -0.004, "V2": -0.008, "V3": -0.017, "Mn": 0.013, "Ru1": 0.015, "Ru2": 0.021}}}, "structure": {"cell": {"a": 2.99, "c": 14.945}, "sites": [["V", "1a", 0, 0, 0], ["V", "2g", 0, 0, 0.2017], ["V", "2g", 0, 0, 0.4036], ["Mn", "1d", 0.5, 0.5, 0.5], ["Ru", "2h", 0.5, 0.5, 0.0998], ["Ru", "2h", 0.5, 0.5, 0.3003]], "relaxed_in": "r²SCAN", "starting_structure": "a calculated one from the Alexandria database"}, "ground_state": {"method": "r²SCAN", "program": "dft", "energy_above_hull_meV_per_atom": 55, "magnetic_order": "ferrimagnetic"}, "notes_on_the_results": {"notes": ["In the calculated order, spins are opposed in all of the Mn–V3 pairs at 2.56 Å and in none of the V3–V3 pairs at 2.88 Å. An element's sites are numbered as they come in the structure. The real crystal's pattern can be another.", "Spin–orbit coupling is added to the collinear state by second variation. In r²SCAN the spin moments within atomic spheres are V1 0.82, V2 0.84, V3 1.47, Mn −2.54, Ru1 −0.20, Ru2 −0.31 μB. The magnetic atoms are taken to be those of V1, V2, V3 and Mn.", "The spins lie in the plane at right angles to c. Along c they cost 0.0157 meV per magnetic atom more, so K = −0.113 MJ/m³, to within about 0.021 from the k-points and how they are summed.", "In meV per magnetic atom, the energy along a less that along c is made of −0.0119 from spin–orbit coupling in second variation with smearing, −0.0002 from removing the smearing and −0.0036 from the dipolar fields between the atoms (without a sample's shape). Half the change in each element's spin–orbit energy is V −0.0074, Mn −0.0104, Ru +0.0061. That splits what two elements cause together equally between them, and would add up to the first part if second order were exact.", "Orbital moments are means over a site's atoms, projected on orthogonalised (Löwdin) atomic orbitals, in second variation, and positive where parallel to the atom's spin.", "As a magnet it has no easy axis, and so no magnetic hardness.", "The dipolar part is summed over the spin density of the run without spin–orbit coupling. It leaves out each atom's field on itself, taking an atom to be all the points that lie nearest to it. With touching spheres as the atoms, it would be −0.0034 meV per magnetic atom, in place of −0.0036.", "In its projected form, r²SCAN sees the spin density only along the direction that is being tested, so a tilt of the spins away from that direction has no exchange field.", "The finest k-mesh has 4,056 points. The directions' energies are summed on it by tetrahedra, which have no smearing but converge more slowly with the k-mesh. The density, the spin and orbital moments and the elements' shares have a Gaussian smearing of 0.1 eV. The PAW data and the cutoff, of 528 eV, are the defaults of the DFT code."]}, "run_times": {"this_property": ["r²SCAN single point (10 atoms, 507 k-points, spin-polarised): 71 s on 4 vCPUs (Intel Xeon).", "NumPy and SciPy, dipolar sum over the spin density: 11 s on 4 vCPUs (Intel Xeon).", "r²SCAN single point with force-theorem magnetic anisotropy, continued from the converged state (10 atoms, 507 k-points, 4,056-point k-mesh for the non-self-consistent bands, spin-polarised): 12 min on 4 vCPUs (Intel Xeon).", "Together these used 53 vCPU-minutes."]}}